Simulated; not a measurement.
{"formula": "CoPdP", "space_group": "P4/nmm", "property": "orbital make-up of the electronic states", "method": {"name": "r²SCAN, with Löwdin's projections of the states", "program": "our DFT code", "known_error": "In our tests on 61 crystals, our DFT code and VASP agreed within 0.05 eV on a centre and 1 point on a share nine times in ten, but another choice of orbitals often changes a share by 10 to 60% of itself, and typically moves a centre by 0.1 eV, or by 0.3 for an early metal's d and 0.7 for a metal's p."}, "notes": ["Our DFT code projects the states on free atoms' orbitals, made orthogonal by Löwdin's method, and our own script averages over energy, so counts and shares are approximate.", "A shell's centre is the mean energy of the middle 80% of its filled states, over all its element's atoms, and its marks are the means around their 10% and 90% points. Its count includes its share of the bonds, so a formally empty shell has one too.", "Energies are from the Fermi level, and states are counted down to −12 eV, or −17 for P 3p. A shell may have gaps between its marks, so its centre is a mean and needn't be a level. Weight in a distant band can pull a mark far out, and the centre too.", "Densities of states are of both spins, and are converged to about 5%, except beside narrow peaks and in dips. Those at the Fermi level are averaged over about 0.1 eV, so beside a steep edge they take in its tail.", "The rest of the states lies in shells that aren't named, such as most elements' outer s, or in no orbital, as between the atoms. Most metals' empty p shells aren't projected on, so their neighbours' counts and shares take in part of that weight."], "structure": {"origin_choice": 2, "cell": {"a": 3.584, "c": 5.801}, "sites": [["Co", "2a", 0.75, 0.25, 0], ["Pd", "2c", 0.25, 0.25, 0.3809], ["P", "2c", 0.25, 0.25, 0.7806]], "relaxed_in": "r²SCAN", "starting_structure": "a calculated one from the Materials Project"}, "values": {"filled_shells": {"Co 3d": {"electrons_per_atom": 8.0, "centre_eV": -2.54, "lower_mark_eV": -5.2, "upper_mark_eV": -1.1}, "Pd 4d": {"electrons_per_atom": 9.2, "centre_eV": -3.79, "lower_mark_eV": -6.2, "upper_mark_eV": -1.9}, "P 3p": {"electrons_per_atom": 3.6, "centre_eV": -5.92, "lower_mark_eV": -7.7, "upper_mark_eV": -2.6}}, "states_at_the_fermi_level_per_eV_per_atom": 0.23, "mean_states_per_eV_per_atom_in_ranges_from_the_fermi_level": {"−1.5 to 0 eV": 0.68, "−0.3 to 0 eV": 0.13, "0 to 0.3 eV": 0.39, "0 to 1.5 eV": 0.59}, "shares_at_the_fermi_level_percent": {"Co 3d": 54, "Pd 4d": 18, "P 3p": 18, "the rest": 10}, "states_at_the_fermi_level_per_eV_per_atom_of_its_element": {"Co 3d": 0.37, "Pd 4d": 0.13, "P 3p": 0.12}}, "ground_state": {"method": "r²SCAN", "program": "our DFT code", "energy_above_hull_meV_per_atom": 0, "magnetic_order": "none"}, "notes_on_the_results": {"notes": ["Within 1.5 eV of the Fermi level the density of states, per eV and atom and averaged over about 0.1 eV, is highest (2.01) at −1.45 eV. It stays above half of that from −1.68 to −1.18 eV. Within 1.5 eV of the Fermi level it is lowest (0.11) at −0.15 eV."]}, "run_times": {"this_property": ["Our DFT code, r²SCAN single point with density of states (6 atoms, 600 k-points, 3,888-point k-mesh for the density of states): 19 s on 4 vCPUs (AMD EPYC)."]}}